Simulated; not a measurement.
{"material": "amorphous Si₅₈B₄₂ oxynitride with 18% N", "nominal_atomic_percent": {"B": 15.9, "N": 11.19, "O": 50.97, "Si": 21.95}, "how_its_cells_were_made": "The learned potential PET-MAD-S 1.6 cooled 6 melts of about 99 atoms (starting temperature 3700 to 4400 K) at 100 to 120 K/ps, with its pressure corrected to DFT's, to 45% of their starting temperature, and then to 300 K in a few ps. VASP, in r²SCAN+rVV10 without spin, then relaxed each glass's atoms and volume at 0 K. Springs kept the hot anions from pairing. So fast a quench leaves more disorder than a real glass has, and the composition may really crystallise or unmix.", "caution": "Some of these results are doubtful; see the notes after them.", "cell": "Number 4 of 6. One cell's values scatter about the glass's.", "atoms_in_the_cell": {"B": 15, "N": 11, "O": 50, "Si": 22}, "structure": {"method": "A learned potential's quench, last relaxed in r²SCAN+rVV10 by our DFT code.", "cubic_cell_side_angstrom": 10.946, "positions_angstrom": {"B": [[3.29, 0.3, 3.11], [7.57, 5.92, 9.16], [2.56, 9.0, 2.25], [5.74, 3.68, 6.86], [1.1, 0.38, 4.49], [1.7, 2.56, 4.77], [0.22, 9.39, 3.36], [0.08, 10.15, 8.16], [0.36, 3.01, 0.14], [9.1, 7.95, 3.72], [7.58, 5.52, 6.72], [4.06, 9.78, 9.48], [9.12, 9.76, 1.72], [10.28, 6.76, 8.19], [10.82, 4.5, 7.21]], "N": [[9.98, 7.18, 9.53], [3.58, 9.87, 2.79], [6.74, 4.41, 6.62], [5.02, 10.03, 8.39], [1.02, 1.42, 5.44], [6.03, 1.62, 0.89], [10.57, 5.36, 8.31], [3.0, 8.85, 9.43], [2.36, 1.87, 7.83], [8.37, 0.03, 1.94], [7.8, 8.37, 4.38]], "O": [[1.25, 8.91, 2.67], [2.37, 6.83, 7.82], [4.21, 5.94, 9.58], [10.86, 5.09, 5.92], [5.54, 7.91, 2.96], [8.38, 6.89, 2.75], [8.39, 5.89, 5.66], [1.22, 2.27, 10.3], [2.95, 2.84, 5.27], [4.17, 0.54, 6.16], [9.79, 9.08, 2.87], [5.85, 4.02, 10.39], [0.25, 10.24, 4.41], [6.25, 5.72, 3.71], [6.07, 9.8, 1.33], [10.68, 4.06, 10.57], [5.89, 1.65, 9.16], [6.65, 6.52, 10.0], [5.97, 10.33, 3.8], [7.6, 6.31, 7.84], [2.32, 4.32, 8.92], [7.21, 10.71, 10.23], [3.75, 2.54, 10.28], [8.38, 4.96, 9.67], [10.15, 7.33, 4.39], [9.17, 9.12, 0.55], [4.25, 1.27, 3.0], [10.89, 0.48, 7.71], [3.49, 8.96, 6.64], [10.17, 7.43, 6.99], [5.22, 5.82, 1.18], [0.02, 3.13, 7.31], [5.17, 3.6, 2.56], [9.63, 1.97, 3.49], [6.94, 1.87, 3.37], [1.86, 6.56, 10.37], [4.71, 2.94, 7.12], [9.88, 4.54, 2.92], [0.16, 2.6, 1.44], [9.68, 5.99, 0.71], [1.06, 3.27, 3.81], [4.47, 10.63, 10.49], [0.7, 8.84, 0.01], [2.01, 0.63, 3.47], [8.25, 0.07, 4.75], [1.08, 9.31, 7.67], [10.12, 9.79, 9.1], [6.19, 9.69, 6.16], [7.53, 4.65, 1.76], [2.94, 8.24, 1.19]], "Si": [[7.11, 9.86, 4.85], [8.33, 1.02, 3.41], [2.66, 5.87, 9.13], [6.97, 0.12, 0.86], [6.02, 4.93, 2.3], [10.17, 8.66, 10.26], [9.92, 5.42, 10.03], [10.65, 3.11, 2.91], [5.57, 2.05, 2.5], [5.79, 0.08, 9.49], [9.93, 6.42, 5.74], [5.37, 2.5, 10.45], [3.52, 1.98, 6.57], [5.46, 5.59, 10.53], [5.24, 9.47, 2.65], [8.93, 5.44, 1.97], [2.44, 2.75, 9.34], [6.86, 7.2, 3.56], [2.46, 8.47, 7.82], [4.72, 10.04, 6.76], [0.76, 1.72, 7.11], [2.11, 8.12, 10.74]]}}, "density": {"method": "The volume that VASP's r²SCAN+rVV10 gave after the learned potential's quench.", "known_error": "It was 4% from the measured density (root mean square) in 45 oxide glasses and dense films.", "g_per_cm3": 2.2}, "thermal_conductivity": {"method": "Calculated by the harmonic theory of Allen and Feldman, in r²SCAN+rVV10 without spin, by our plane-wave PAW DFT code. That relaxed the cell's atoms again at its volume, to 0.003 eV/Å, and found its force constants by perturbation theory, at 500 eV and Γ. They were interpolated to 4×4×4 wavevectors, with the long-ranged forces of the Born charges. A mode's diffusivity sums its couplings to the others by the heat flux, and we gave that sum's delta function a Gaussian's standard deviation of 1.8 meV, which is four spacings of the lower half of the modes. The modes have Bose–Einstein statistics, and the structure is frozen at every temperature. Anharmonicity, the long free paths of sound waves, any electrons' heat and a film's interfaces are left out.", "known_error": "It usually reads low, and it failed its check on films. For about 55 bulk oxide glasses at room temperature, it gave a median 0.8 of the measured value, and 0.65 to 1.1 for eight in ten. About a quarter of those were measured as diffusivities, which we multiplied by our own heat capacities. For 19 oxide and nitride films the median was 0.8 too, but that range was 0.5 to 1.6, and it predicted the changes between one laboratory's films no better than assuming none. In–Zn and In–Ga–Zn oxides read 0.45 to 0.75, and no oxide of Hf or Zr could be checked. Other temperatures are nearly unchecked, and the cold values can be much lower still, as Si₃N₄'s was at 100 K.", "at_300_k_w_per_m_k": 0.752, "along_x_y_and_z_at_300_k_w_per_m_k": [0.753, 0.81, 0.692], "by_temperature_w_per_m_k": {"100 K": 0.333, "150 K": 0.485, "200 K": 0.598, "250 K": 0.684, "300 K": 0.752, "400 K": 0.85, "500 K": 0.914, "600 K": 0.958}}, "dielectric_response": {"method": "Perturbation theory in r²SCAN+rVV10 by our DFT code, on a shifted 2×2×2 mesh, with the ions' part from the harmonic modes at Γ. One soft mode can dominate that part in a cell.", "known_error": "These weren't themselves checked against measurements. In 356 oxide cells both constants were a median 2% above those of a method in VASP, whose static constant erred by about 25% against measured oxides. That one was 1.6 to 1.8 times too high for five of nine films with much La or Zr, and only 0.4 to 0.6 of the four highest measured constants, those of Nb₂O₅, SrTa₂O₆, LaLuO₃ and a bismuth borate.", "electronic_dielectric_constant": 2.38, "static_dielectric_constant": 4.25, "mean_born_charges_e": {"B": 2.18, "N": -1.9, "O": -1.65, "Si": 3.21}}, "notes_on_the_results": {"caution": ["In this cell, as last relaxed in r²SCAN+rVV10 by our DFT code, boron has only two neighbours within 2 Å at 1 of 15 sites. The learned potential's fast quench often leaves such atoms, which a real glass needn't have. In r²SCAN+rVV10, cells with them typically have a harmonic mode at 1,800 to 2,100 cm⁻¹, which cells without them lack."]}, "run_times": ["r²SCAN+rVV10 relaxation, perturbation theory with a field and Allen–Feldman sums in our DFT code (98 atoms): 425 s on 16 vCPUs (AMD EPYC)."]}